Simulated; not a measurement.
{"formula": "C13H10BrN3", "space_group": "P2_1", "property": "relaxed structure and formation energy", "method": {"name": "r²SCAN+rVV10", "program": "dft", "known_error": "On molecular and organic crystals with hydrogen in our tests, none with a Hubbard U, it put 14 formation energies 0.1 eV per atom below their measured enthalpies, and made volumes 5% too small, on average. Its competing phases and elements may have used any of our builds. Put on one zero, their energies agreed within 0.13 meV per atom in nine of ten, but about one magnetic run in fifty ended in another state."}, "notes": ["The hull is built from a list of measured and predicted phases of these elements, in the same method. Most of those were relaxed by a learned potential and then loosely by DFT, which in a few left the potential's cell as it was.", "The formation energy leaves out zero-point energy, which matters with so much hydrogen.", "The cohesive energy is relative to free atoms, and not to free molecules.", "An organic compound can lie far above the hull and still keep, since its bonds change only over high barriers.", "The groups are judged by their atoms' distances, and leave out bonds to metals.", "A label such as C1 counts that element's sites, in the structure's order.", "The formation energy is relative to graphite, H₂ molecules, N₂ molecules and solid Br₂.", "Our list of phases has no other structure of this formula, so none was compared.", "In a crystal of molecules, the gap in r²SCAN+rVV10 was typically 35 to 45% narrower than by G₀W₀ in our tests."], "structure": {"cell": {"a": 3.737, "b": 10.673, "c": 13.642, "beta": 96.97}, "sites": [["C", "2a", 0.0438, 0, 0.1402], ["C", "2a", 0.1011, 0.8807, 0.7175], ["C", "2a", 0.1257, 0.9721, 0.7905], ["C", "2a", 0.1326, 0.3965, 0.9045], ["C", "2a", 0.1545, 0.9637, 0.2376], ["C", "2a", 0.1918, 0.9117, 0.6248], ["C", "2a", 0.2328, 0.0939, 0.77], ["C", "2a", 0.2574, 0.1881, 0.8486], ["C", "2a", 0.3071, 0.0313, 0.6037], ["C", "2a", 0.3234, 0.1228, 0.6761], ["C", "2a", 0.3555, 0.039, 0.3177], ["C", "2a", 0.4132, 0.1659, 0.944], ["C", "2a", 0.4233, 0.2618, 0.0147], ["H", "2a", 0.0052, 0.7875, 0.732], ["H", "2a", 0.0487, 0.9499, 0.8627], ["H", "2a", 0.0925, 0.0875, 0.1048], ["H", "2a", 0.1708, 0.0835, 0.3636], ["H", "2a", 0.3827, 0.0531, 0.5315], ["H", "2a", 0.4153, 0.216, 0.6607], ["H", "2a", 0.54, 0.9796, 0.3654], ["H", "2a", 0.49, 0.6131, 0.7128], ["H", "2a", 0.4489, 0.7449, 0.9105], ["H", "2a", 0.4714, 0.5744, 0.0378], ["N", "2a", 0.0556, 0.8458, 0.2562], ["N", "2a", 0.1204, 0.3052, 0.8299], ["N", "2a", 0.2857, 0.3746, 0.9969], ["Br", "2a", 0.1471, 0.7908, 0.5221]], "relaxed_in": "r²SCAN+rVV10", "before_relaxation": {"source": "a measured one from the Crystallography Open Database", "space_group": "P2_1", "cell": {"a": 3.913, "b": 10.81, "c": 13.857, "beta": 96.91}, "sites": [["C", "2a", 0.0524, 0, 0.1399], ["C", "2a", 0.0945, 0.8926, 0.7189], ["C", "2a", 0.1187, 0.9809, 0.7896], ["C", "2a", 0.1243, 0.3996, 0.9044], ["C", "2a", 0.1604, 0.9642, 0.2345], ["C", "2a", 0.1839, 0.9208, 0.6278], ["C", "2a", 0.2239, 0.1007, 0.7703], ["C", "2a", 0.2503, 0.1944, 0.849], ["C", "2a", 0.2954, 0.0378, 0.608], ["C", "2a", 0.3142, 0.128, 0.6782], ["C", "2a", 0.3611, 0.0376, 0.3135], ["C", "2a", 0.409, 0.1744, 0.941], ["C", "2a", 0.4187, 0.2688, 0.0102], ["H", "2a", 0.018, 0.8135, 0.7318], ["H", "2a", 0.0645, 0.9611, 0.8512], ["H", "2a", 0.0904, 0.076, 0.1116], ["H", "2a", 0.235, 0.1109, 0.3259], ["H", "2a", 0.3581, 0.0558, 0.5469], ["H", "2a", 0.3872, 0.2073, 0.6645], ["H", "2a", 0.3977, 0.9886, 0.3716], ["H", "2a", 0.4207, 0.5604, 0.7063], ["H", "2a", 0.4696, 0.7523, 0.9281], ["H", "2a", 0.4897, 0.5983, 0.0425], ["N", "2a", 0.0668, 0.8477, 0.2539], ["N", "2a", 0.1108, 0.308, 0.8315], ["N", "2a", 0.2827, 0.3784, 0.9947], ["Br", "2a", 0.1468, 0.8005, 0.5282]]}}, "values": {"formation_energy_eV_per_atom": 0.039, "energy_above_hull_meV_per_atom": 281, "cohesive_energy_eV_per_atom": 5.13, "band_gap_eV": 2.53, "gap_is_direct": false, "least_direct_gap_eV": 2.75, "density_g_per_cm3": 1.77, "volume_Å3_per_atom": 10.0, "magnetic_order": "none", "covalent_groups_of_non_metals_per_formula_unit": {"C13H10BrN3": 1}, "dimensions_of_bonding": 0, "is_polar": true, "nearest_neighbours_Å": {"C–H": 1.08, "C–N": 1.32, "N–N": 1.35, "C–C": 1.38, "C–Br": 1.9}, "neighbours": {"C1, C2, C3, C9, C10 and C12": "1 H at 1.08 to 1.09 Å and 2 C at 1.38 to 1.40 Å (C–C–C 105 to 120°)", "C4": "2 N at 1.34 and 1.41 Å and 1 C at 1.39 Å", "C5 and C8": "1 N at 1.34 to 1.36 Å and 2 C at 1.38 to 1.49 Å", "C6": "2 C at 1.39 Å (122° apart) and 1 Br at 1.90 Å", "C7": "3 C (2 at 1.40 and 1 at 1.46 Å)", "C11": "3 H at 1.09 Å and 1 C at 1.49 Å", "C13": "1 H at 1.09 Å, 1 N at 1.32 Å and 1 C at 1.40 Å (N–C–C 124°)", "H1, H2, H3, H4, H5, H6, H7, H8, H9 and H10": "1 C at 1.08 to 1.09 Å", "N1": "1 C at 1.34 Å and 1 N at 1.35 Å (C–N–N 105°)", "N2": "1 N at 1.35 Å and 2 C at 1.36 and 1.41 Å", "N3": "2 C at 1.32 and 1.34 Å (116° apart)", "Br": "1 C at 1.90 Å"}, "lowest_mixture_of_other_formulas": [{"formula": "C", "share_of_atoms": 0.481}, {"formula": "NH3", "space_group": "P2_13", "share_of_atoms": 0.296, "formation_energy_eV_per_atom": -0.365, "structure_is_from": "the Materials Project"}, {"formula": "NH4Br", "space_group": "P-43m", "share_of_atoms": 0.222, "formation_energy_eV_per_atom": -0.6, "structure_is_from": "the Materials Project"}], "energy_above_that_mixture_meV_per_atom": 281}, "measured": ["Measured at an unlisted temperature: a = 3.913 Å, b = 10.810 Å, c = 13.857 Å and β = 96.91° (Frizzo et al., CrystEngComm, 2015; COD 7220307). The relaxed volume is 7.2% smaller. In the measured cell, the relaxed fractional coordinates put every atom but H within 0.10 Å of its measured place, and every H within 0.69 Å. A measured place of H is often rough, above all where it was found with X-rays, which hardly see H and put it too near the atom that it is bonded to."], "notes_on_the_results": {"notes": ["DFT reaches this structure both by itself and after a learned potential has taken the relaxation's first steps. No distortion of lower symmetry was looked for, except any that an order of spins or orbitals brings, so the crystal may be unstable against one.", "Its volume ends 7% smaller than in the measured structure from which it began. The calculation leaves out thermal and zero-point expansion.", "The strongest bonds, judged by their lengths, form separate C₁₃H₁₀N₃Br groups, and the shortest contact between those is H–N at 2.29 Å. Between atoms other than H it is C–N at 3.37 Å.", "No moments survive from a start with parallel spins.", "The band gap is indirect, from the zone-boundary point k = (0, 0, 0.5) to the zone-boundary point k = (0.5, 0, −0.5). The least direct gap lies at Γ. Here k is in the reciprocal axes of the conventional cell."]}, "run_times": {"relaxation_and_ground_state": ["The learned potential PET-MAD, first guess at the structure, which DFT may not use (54 atoms): 40 s on 4 vCPUs (AMD EPYC).", "r²SCAN+rVV10 single point, 2 runs (54 atoms, 20 k-points, spin-polarised): 16 s each on 16 vCPUs (AMD EPYC).", "r²SCAN+rVV10 relaxation, 5 runs (54 atoms): from 10 s (12 k-points, 3 steps) to 33 s (20 k-points, 14 steps) on 16 vCPUs, summing to 1.8 min.", "r²SCAN+rVV10 single point with band energies, 2 runs (54 atoms, 24 k-points): 14 s (bands at 36 k-points) and 27 s (bands at 64 k-points) on 16 vCPUs (AMD EPYC).", "Together these used 51 vCPU-minutes."]}}